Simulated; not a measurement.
{"formula": "Ta2Ni3Rh3", "space_group": "Pmmm", "property": "plasma frequency and Fermi velocity", "method": {"name": "r²SCAN", "program": "The DFT code and BoltzTraP2 26.3.1", "known_error": "In our tests on 28 metals, its plasma frequencies missed the measured ones by 13% in the median and were mostly too high, most of all in the magnets Fe and FeSn, at 1.7 and 2.6 times the measured."}, "notes": ["BoltzTraP2 interpolated the bands from 5814 irreducible k-points. The sums over the Fermi surface are at 300 K, without spin–orbit coupling. The plasma frequency is Drude's, unscreened. All electrons are taken to have one mean free path λ, which isn't calculated. Correlations that make electrons heavier are left out."], "structure": {"cell": {"a": 3.793, "b": 3.799, "c": 7.378}, "sites": [["Ta", "2q", 0, 0, 0.2475], ["Ni", "1e", 0, 0.5, 0], ["Ni", "2t", 0.5, 0.5, 0.2463], ["Rh", "1b", 0.5, 0, 0], ["Rh", "1d", 0.5, 0, 0.5], ["Rh", "1g", 0, 0.5, 0.5]], "relaxed_in": "r²SCAN", "starting_structure": "a calculated one from the Alexandria database"}, "values": {"plasma_frequency_eV": 3.26, "rms_fermi_velocity_1e5_m_per_s": 3.36, "resistivity_times_mean_free_path_1e-16_ohm_m2": 19.2, "lowest_plasma_frequency_eV": 2.79, "highest_plasma_frequency_eV": 3.63, "resistivity_times_mean_free_path_along_best_axis_1e-16_ohm_m2": 14.0, "resistivity_times_mean_free_path_along_worst_axis_1e-16_ohm_m2": 28.2}, "ground_state": {"method": "r²SCAN", "program": "dft", "energy_above_hull_meV_per_atom": 5, "magnetic_order": "none"}, "notes_on_the_results": {"notes": ["The plasma frequency is 3.63 eV along b, 3.31 along a and 2.79 along c, with a root mean square of 3.26. On their own k-mesh, these sums have 0.48 states per eV and atom at the Fermi level.", "The resistivity times λ is 14.0 × 10⁻¹⁶ Ω m² along b, 20.3 along a and 28.2 along c, with a harmonic mean of 19.2."]}, "run_times": {"this_property": ["r²SCAN single point with band energies (8 atoms, 448 k-points, bands at 125 k-points): 22 s on 4 vCPUs (AMD EPYC).", "r²SCAN single point with band energies, 13 runs (8 atoms, 448 k-points): from 10 s (bands at 332 k-points) to 25 s (bands at 1,163 k-points) on 16 vCPUs, summing to 3.8 min.", "BoltzTraP2, band interpolation and Boltzmann transport, 4 runs (8 atoms, 7 bands): from 3 s (125 irreducible k-points) to 27 s (2,184 irreducible k-points) on 4 vCPUs (AMD EPYC), summing to 44 s.", "BoltzTraP2, band interpolation and Boltzmann transport (8 atoms, 7 bands, 5,814 irreducible k-points): 1.9 min on 32 vCPUs (AMD EPYC).", "Together these used 2.1 vCPU-hours."]}}